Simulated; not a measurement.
{"formula": "ZrO2", "space_group": "Fm-3m", "property": "band gap under pressure", "method": {"name": "r²SCAN, from cells of slightly less and more volume with the shape and atoms relaxed, at 0 K", "program": "dft", "known_error": "In our tests of r²SCAN on nine mostly stiff crystals without moments, the gap's dE/d ln V was on average 1.0 eV from the measured one and its dE/dP 7 meV per GPa, though a soft crystal's error per GPa can be many times that."}, "notes": ["The remaining notes are on the crystal's structure and ground state.", "A real form can lie above another if it is made at high pressure or temperature. DFT can also misrank two forms, as r²SCAN puts rutile above anatase, and hcp Co above bcc.", "The gap in r²SCAN is typically 20 to 30% too narrow, by our tests."], "values": {"gap_slope_with_pressure_meV_per_GPa": 12.1, "gap_slope_with_log_volume_eV": -3.12, "least_direct_gap_slope_with_log_volume_eV": -3.91, "hydrostatic_bulk_modulus_GPa": 257}, "measured": ["Measured on ZrO2 (cubic, Fm-3m): bulk modulus 239 GPa (film, nanostructure, nanocrystalline, 5-10 nm grains, stabilizer-free, derived from indentation, nanoindentation)."], "structure": {"cell": {"a": 5.089}, "sites": [["Zr", "4a", 0, 0, 0], ["O", "8c", 0.25, 0.25, 0.25]], "relaxed_in": "r²SCAN", "starting_structure": "a measured one from the Crystallography Open Database"}, "ground_state": {"method": "r²SCAN", "program": "dft", "energy_above_hull_meV_per_atom": 56, "band_gap_eV": 3.89, "magnetic_order": "none"}, "notes_on_the_results": {"notes": ["With 2% less and more volume (steps of 0.02 in ln V), and the shape and atoms relaxed, the pressure changes by +5.36 and −4.93 GPa, which is a bulk modulus of 257 GPa.", "The r²SCAN gap changes by +62 meV when squeezed and by −63 meV when stretched, so dE/d ln V is −3.12 eV and dE/dP is 12.1 meV per GPa.", "The least direct gap changes by +78 meV when squeezed and by −78 meV when stretched, so its dE/d ln V is −3.91 eV and its dE/dP is 15.2 meV per GPa.", "The remaining notes are on the crystal's structure and ground state.", "The crystal lies 56 meV per atom above another structure of this formula, a measured one (COD 2300296) in space group P2_1/c."]}, "run_times": {"this_property": ["r²SCAN relaxation in a fixed cell, 3 runs (3 atoms, 11×11×11 k-mesh, 1 step): 4 s each on 4 vCPUs (AMD EPYC), summing to 12 s.", "r²SCAN single point with band energies, 3 runs (3 atoms, 7×7×7 k-mesh, bands at 30 k-points): 3 s each on 4 vCPUs (AMD EPYC), summing to 9 s.", "Together these used 84 vCPU-seconds."]}}